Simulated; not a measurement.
{"series": "A vacancy of O in the middle of the oxide, for amorphous Ta₂O₅ between electrodes, by the electrode", "what_changes": "the electrode", "about": "These values are gathered from the members' own records, and the series may have further members that aren't given here. A pair of members is compared in the methods that have both. The methods disagree on it if two put it in opposite orders, each by more than any stated margin, and it's otherwise too close to tell if one is within that margin. Signs are counted likewise. A percentage is null where the mean size is within the margin. Agreement between methods doesn't show that they're right.", "quantities": [{"quantity": "the formation energy at the electrode's Fermi level, with atoms from their elements, in eV", "methods_and_checks": ["Plane-wave PAW DFT, with waves that fade out about a cutoff of 510 eV and end at 561, a shifted 2×2×1 k-mesh and 0.2 eV of Gaussian smearing, extrapolated to none. The meta-GGA r²SCAN relaxed all the atoms, and so did the screened hybrid HSE06 for a defect that was put over 3.5 Å into the oxide. The other values, with the meta-GGA LAK's and the GGA PBEsol's, are single points on r²SCAN's structures. Each functional's last run had a search for lower electronic states, and a free spin unless a note says otherwise. A hybrid gives the oxide the widest gap of these, and is the least suited to the metal. Against 10 measured barriers for electrons, in stacks with stoichiometric interfaces, HSE06 was 1.34 eV off on average (42% of their size), mostly too low. That failed our check, as it did no better between like cases than predicting no change. Against 8 measured barriers for electrons, in stacks with oxidised interfaces, HSE06 was 0.80 eV off on average (25% of their size), mostly too low. That failed our check, as it did no better between like cases than predicting no change. A defect's shift of the barrier had the measured sign in 9 of 9 cases in HSE06, as a median over sites, though 7 of those medians were under 0.1 eV. No formation energy or size of a shift was checked. The members also differ in their sites' own bonding. Each stack has its own density, of 6 to 11 × 10¹³ defects per cm², and no energy is corrected to a lone defect."], "members": [{"member": "TiN(001) with 5.2 more O per nm², 10.5 Å from the electrode's outer plane at interface 1, in the amorphous Ta₂O₅, where O207 had two Ta", "note": "Its charge state is +2 in HSE06, LAK and r²SCAN. By a continuum model that is good to about a factor of two, with a charge of +2 its periodic copies raise the formation energy by roughly 0.2 eV, against a lone defect's between the same electrodes.", "HSE06": 4.09, "LAK": 4.29, "r²SCAN": 4.19}, {"member": "TiN(001), 9.0 Å from the electrode's outer plane at interface 1, in the amorphous Ta₂O₅, where O267 had three Ta", "note": "Its charge state is 0 in HSE06, LAK and r²SCAN. It's only metastable here: a relaxation in which the vacancy hopped or its surroundings rebonded gave a lower formation energy, of about 5.33 eV in r²SCAN. In HSE06 and r²SCAN the bonding also changed over 5 Å from the defect (O214–Ta228), which is particular to this model, and the bands' shifts include that dipole. In LAK and r²SCAN the oxide's inner atoms hold a little charge at the Fermi level, in the tails of the electrode's states or in states of their own.", "HSE06": 5.08, "LAK": 5.56, "r²SCAN": 5.43}], "agreement": {"margin": 0.05, "all methods": {"on_each_member's_sign": {"agree": 2, "disagree": 0}, "on_each_pair's_order": {"agree": 1, "disagree": 0}}, "LAK against HSE06": {"on_each_member's_sign": {"agree": 2, "disagree": 0}, "on_each_pair's_order": {"agree": 1, "disagree": 0}, "mean_difference": 0.34, "mean_absolute_difference_as_percent_of_the_mean_size": 7.4, "mean_absolute_difference_in_changes_between_members_as_percent_of_their_mean_size": 28.3}, "r²SCAN against HSE06": {"on_each_member's_sign": {"agree": 2, "disagree": 0}, "on_each_pair's_order": {"agree": 1, "disagree": 0}, "mean_difference": 0.225, "mean_absolute_difference_as_percent_of_the_mean_size": 4.9, "mean_absolute_difference_in_changes_between_members_as_percent_of_their_mean_size": 25.3}}}, {"quantity": "the energy of moving that O atom to a place on an inner site of the electrode's N, which is pushed towards the interface or into it, in eV", "methods_and_checks": ["Plane-wave PAW DFT, with waves that fade out about a cutoff of 510 eV and end at 561, a shifted 2×2×1 k-mesh and 0.2 eV of Gaussian smearing, extrapolated to none. The meta-GGA r²SCAN relaxed all the atoms, and so did the screened hybrid HSE06 for a defect that was put over 3.5 Å into the oxide. The other values, with the meta-GGA LAK's and the GGA PBEsol's, are single points on r²SCAN's structures. Each functional's last run had a search for lower electronic states, and a free spin unless a note says otherwise. A hybrid gives the oxide the widest gap of these, and is the least suited to the metal. Against 10 measured barriers for electrons, in stacks with stoichiometric interfaces, HSE06 was 1.34 eV off on average (42% of their size), mostly too low. That failed our check, as it did no better between like cases than predicting no change. Against 8 measured barriers for electrons, in stacks with oxidised interfaces, HSE06 was 0.80 eV off on average (25% of their size), mostly too low. That failed our check, as it did no better between like cases than predicting no change. A defect's shift of the barrier had the measured sign in 9 of 9 cases in HSE06, as a median over sites, though 7 of those medians were under 0.1 eV. No formation energy or size of a shift was checked. The members also differ in their sites' own bonding. Each stack has its own density, of 6 to 11 × 10¹³ defects per cm², and no energy is corrected to a lone defect."], "members": [{"member": "TiN(001) with 5.2 more O per nm², 10.5 Å from the electrode's outer plane at interface 1, in the amorphous Ta₂O₅, where O207 had two Ta", "note": "Its charge state is +2 in HSE06, LAK and r²SCAN. By a continuum model that is good to about a factor of two, with a charge of +2 its periodic copies raise the formation energy by roughly 0.2 eV, against a lone defect's between the same electrodes.", "HSE06": 4.32, "LAK": 4.64, "r²SCAN": 4.36}, {"member": "TiN(001), 9.0 Å from the electrode's outer plane at interface 1, in the amorphous Ta₂O₅, where O267 had three Ta", "note": "Its charge state is 0 in HSE06, LAK and r²SCAN. It's only metastable here: a relaxation in which the vacancy hopped or its surroundings rebonded gave a lower formation energy, of about 5.33 eV in r²SCAN. In HSE06 and r²SCAN the bonding also changed over 5 Å from the defect (O214–Ta228), which is particular to this model, and the bands' shifts include that dipole. In LAK and r²SCAN the oxide's inner atoms hold a little charge at the Fermi level, in the tails of the electrode's states or in states of their own.", "HSE06": 5.96, "LAK": 6.11, "r²SCAN": 5.92}], "agreement": {"margin": 0.05, "all methods": {"on_each_member's_sign": {"agree": 2, "disagree": 0}, "on_each_pair's_order": {"agree": 1, "disagree": 0}}, "LAK against HSE06": {"on_each_member's_sign": {"agree": 2, "disagree": 0}, "on_each_pair's_order": {"agree": 1, "disagree": 0}, "mean_difference": 0.235, "mean_absolute_difference_as_percent_of_the_mean_size": 4.6, "mean_absolute_difference_in_changes_between_members_as_percent_of_their_mean_size": 10.4}, "r²SCAN against HSE06": {"on_each_member's_sign": {"agree": 2, "disagree": 0}, "on_each_pair's_order": {"agree": 1, "disagree": 0}, "mean_difference": 0.0, "mean_absolute_difference_as_percent_of_the_mean_size": 0.8, "mean_absolute_difference_in_changes_between_members_as_percent_of_their_mean_size": 4.9}}}, {"quantity": "the energy of moving that O atom to a place in a vacancy of N that the electrode already has, in eV", "methods_and_checks": ["Plane-wave PAW DFT, with waves that fade out about a cutoff of 510 eV and end at 561, a shifted 2×2×1 k-mesh and 0.2 eV of Gaussian smearing, extrapolated to none. The meta-GGA r²SCAN relaxed all the atoms, and so did the screened hybrid HSE06 for a defect that was put over 3.5 Å into the oxide. The other values, with the meta-GGA LAK's and the GGA PBEsol's, are single points on r²SCAN's structures. Each functional's last run had a search for lower electronic states, and a free spin unless a note says otherwise. A hybrid gives the oxide the widest gap of these, and is the least suited to the metal. Against 10 measured barriers for electrons, in stacks with stoichiometric interfaces, HSE06 was 1.34 eV off on average (42% of their size), mostly too low. That failed our check, as it did no better between like cases than predicting no change. Against 8 measured barriers for electrons, in stacks with oxidised interfaces, HSE06 was 0.80 eV off on average (25% of their size), mostly too low. That failed our check, as it did no better between like cases than predicting no change. A defect's shift of the barrier had the measured sign in 9 of 9 cases in HSE06, as a median over sites, though 7 of those medians were under 0.1 eV. No formation energy or size of a shift was checked. The members also differ in their sites' own bonding. Each stack has its own density, of 6 to 11 × 10¹³ defects per cm², and no energy is corrected to a lone defect."], "members": [{"member": "TiN(001) with 5.2 more O per nm², 10.5 Å from the electrode's outer plane at interface 1, in the amorphous Ta₂O₅, where O207 had two Ta", "note": "Its charge state is +2 in HSE06, LAK and r²SCAN. By a continuum model that is good to about a factor of two, with a charge of +2 its periodic copies raise the formation energy by roughly 0.2 eV, against a lone defect's between the same electrodes.", "HSE06": -0.18, "LAK": -0.31, "r²SCAN": -0.53}, {"member": "TiN(001), 9.0 Å from the electrode's outer plane at interface 1, in the amorphous Ta₂O₅, where O267 had three Ta", "note": "Its charge state is 0 in HSE06, LAK and r²SCAN. It's only metastable here: a relaxation in which the vacancy hopped or its surroundings rebonded gave a lower formation energy, of about 5.33 eV in r²SCAN. In HSE06 and r²SCAN the bonding also changed over 5 Å from the defect (O214–Ta228), which is particular to this model, and the bands' shifts include that dipole. In LAK and r²SCAN the oxide's inner atoms hold a little charge at the Fermi level, in the tails of the electrode's states or in states of their own.", "HSE06": 0.91, "LAK": 0.94, "r²SCAN": 0.71}], "agreement": {"margin": 0.05, "all methods": {"on_each_member's_sign": {"agree": 2, "disagree": 0}, "on_each_pair's_order": {"agree": 1, "disagree": 0}}, "LAK against HSE06": {"on_each_member's_sign": {"agree": 2, "disagree": 0}, "on_each_pair's_order": {"agree": 1, "disagree": 0}, "mean_difference": -0.05, "mean_absolute_difference_as_percent_of_the_mean_size": 14.7, "mean_absolute_difference_in_changes_between_members_as_percent_of_their_mean_size": 14.7}, "r²SCAN against HSE06": {"on_each_member's_sign": {"agree": 2, "disagree": 0}, "on_each_pair's_order": {"agree": 1, "disagree": 0}, "mean_difference": -0.275, "mean_absolute_difference_as_percent_of_the_mean_size": 50.5, "mean_absolute_difference_in_changes_between_members_as_percent_of_their_mean_size": 13.8}}}]}